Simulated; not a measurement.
{"formula": "CoGa2I8", "space_group": "C2/m", "property": "magnetic ground state among collinear orders", "method": {"name": "r²SCAN+U+rVV10 (U = 2.3 eV on Co)", "program": "dft", "known_error": "On oxides and halides with a U in our tests, it told rightly whether a magnet has a net moment or is an antiferromagnet in 158 of 184, missed measured ordered moments by 0.3 μB on average, and gave an order to 10 of 11 that really have none. Its competing phases and elements may have used any of our builds. Put on one zero, their energies agreed within 0.13 meV per atom in nine of ten, but about one magnetic run in fifty ended in another state."}, "notes": ["The moments are spins alone, and a site's is that within a sphere whose radius is about 0.4 of its atom's shortest bond.", "A label such as I3 counts that element's sites, in the structure's order.", "The values with spin–orbit coupling rest on a further run, with no atom moved and the spins started along c. All the others leave it out.", "In our tests on five chlorides and bromides, the gap in r²SCAN with a U was up to 1.5 eV too narrow.", "With spin–orbit coupling a gap in r²SCAN+U+rVV10 is usually too narrow, so it needn't be nearer the real one than the gap without."], "caution": "Some of these results are doubtful; see the notes after them.", "structure": {"cell": {"a": 14.354, "b": 8.623, "c": 6.754, "beta": 91}, "sites": [["Co", "2a", 0, 0, 0], ["Ga", "4i", 0.1739, 0, 0.6124], ["I", "4i", 0.1744, 0, 0.2337], ["I", "4i", 0.3414, 0, 0.7275], ["I", "8j", 0.0795, 0.2273, 0.7635]], "relaxed_in": "r²SCAN+U+rVV10 (U = 2.3 eV on Co)", "starting_structure": "a calculated one from the Alexandria database"}, "values": {"magnetic_order": "antiferromagnetic", "kind_of_order_is_decided_in_this_method": true, "net_moment_μB_per_formula_unit": 0.0, "site_moments_μB": {"Co": [2.63, -2.63], "I3": [0.03, -0.03]}, "with_spin_orbit": {"sizes_of_spin_moments_μB": {"Co": 2.63}}, "without_it_on_the_same_k_points": {"sizes_of_spin_moments_μB": {"Co": 2.63}}, "list_of_orders": [{"order": "the ground state's order (spins opposed in all of the Co–Co pairs at 6.75 Å and all at 8.37 Å)", "energy_meV_per_magnetic_atom": -0.9}, {"order": "spins opposed in none of the Co–Co pairs at 6.75 Å and all at 8.37 Å", "energy_meV_per_magnetic_atom": -0.7}, {"order": "spins opposed in all of the Co–Co pairs at 6.75 Å and half at 8.37 Å", "energy_meV_per_magnetic_atom": -0.6}, {"order": "spins opposed in none of the Co–Co pairs at 6.75 Å and half at 8.37 Å", "energy_meV_per_magnetic_atom": -0.5}, {"order": "parallel spins", "energy_meV_per_magnetic_atom": 0}]}, "ground_state": {"method": "r²SCAN+U+rVV10", "program": "dft", "energy_above_hull_meV_per_atom": 9}, "notes_on_the_results": {"notes": ["By their coarse meshes of k-points, the list's energies can be several meV off.", "The lowest orders that were compared lie within 1 meV per magnetic atom of each other, so in this method the crystal would order only below about 10 K, if at all, unless other pairs of spins couple more strongly.", "The crystal's relaxation moved far from the starting structure.", "Spins are opposed in all of the Co–Co pairs at 6.75 Å and in all at 8.37 Å. With its spins parallel, the net moment is 3.00 μB per formula unit, which counts the spin outside the spheres too.", "This is the lowest state found from 11 collinear starts. The list's distances and energies, per Co, are from rougher runs with fewer k-points, on the structure relaxed from parallel spins. With the full k-points, and relaxed only where that promised a gain, this state lies 0.9 meV per Co below parallel spins. Relaxing this order promised next to no gain, so its structure is the one to which the parallel start relaxed. The list leaves out further states, from −0.2 up.", "The electrons with a U may settle in several states, and this is the lowest that a search found in this cell.", "The ground state's band edges weren't searched for again with spin–orbit coupling, so its gap with that may be too wide."]}}